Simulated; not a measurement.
{"formula": "RuIn3", "space_group": "P4_2/mnm", "property": "relaxed structure and ground state", "method": {"name": "vdW-DF3-opt2", "program": "VASP 6.6.1", "in_general": "The crystal is relaxed with density functional theory in VASP, a plane-wave PAW code, using vdW-DF3-opt2, a nonlocal van der Waals functional, with spin. DFT starts from a learned potential's guess (PET-MAD or PET-OMat) where that lies near the starting structure, and from the starting structure too where the guess goes far. A few collinear magnetic orders are tried wherever a moment survives, and the relaxation keeps the starting symmetry unless such an order lowers it. All this is at 0 K, for perfectly ordered crystals, without zero-point energy, spin–orbit coupling or a Hubbard U. VASP gives the energies, forces and stresses, and our own optimiser moves the atoms and the cell, with the stress corrected for the finite cutoff."}, "values": {"volume_Å3_per_atom": 22.53, "density_g_per_cm3": 8.21, "formation_energy_eV_per_atom": -0.119, "band_gap_eV": 0.18, "least_direct_gap_eV": 0.55, "magnetic_order": "none"}, "structure": {"cell": {"a": 7.032, "c": 7.291}, "sites": [["Ru", "4f", 0.1544, 0.1544, 0], ["In", "4c", 0, 0.5, 0], ["In", "8j", 0.3442, 0.3442, 0.2623]], "relaxed_in": "vdW-DF3-opt2", "starting_structure": "a calculated one from the Materials Project", "before_relaxation": {"space_group": "P4_2/mnm", "cell": {"a": 7.029, "c": 7.314}, "sites": [["Ru", "4f", 0.1559, 0.1559, 0], ["In", "4c", 0, 0.5, 0], ["In", "8j", 0.3447, 0.3447, 0.2635]]}}, "notes_on_the_results": {"notes": ["Relaxed RuIn₃: space group P4_2/mnm, 16 atoms in the primitive cell, 22.53 Å³ per atom, 8.21 g/cm³", "Neighbours: Ru has 8 In (2 at 2.66, 2 at 2.69 and 4 at 2.79 Å) and 1 Ru at 3.07 Å. In1 has 2 Ru at 2.66 Å (180° apart) and 8 In (4 at 3.17 and 4 at 3.27 Å). In2 has 3 Ru (1 at 2.69 and 2 at 2.79 Å) and 5 In (1 at 3.10, 2 at 3.17 and 2 at 3.27 Å).", "Formation energy: −0.119 eV per atom, from hcp Ru (space group P6_3/mmc) and tetragonal In (space group I4/mmm).", "Magnetism: no moments survive from a start with parallel spins.", "Band gap (vdW-DF3-opt2): 0.18 eV, indirect, from a point near k = (0.46, 0.42, 0.5) to a point near k = (0, 0, 0.4). The least direct gap is 0.55 eV, at a point near k = (0.41, 0.41, 0). Here k is in the reciprocal axes of the conventional cell."]}, "run_times": {"this_calculation": ["VASP, vdW-DF3-opt2 single point, 3 runs (16 atoms): from 98 s (3×3×3 k-mesh, spin-polarised, light settings) to 3.6 min (64 k-points) on 32 vCPUs, summing to 7.7 min.", "The learned potential PET-OMat, finite-difference Hessian to precondition DFT's relaxation (16 atoms): 14 s on 4 vCPUs (Intel Xeon).", "VASP, vdW-DF3-opt2 relaxation (16 atoms, 36 k-points, 3 steps): 5.3 min on 32 vCPUs (AMD EPYC).", "VASP, vdW-DF3-opt2 single point with band energies (16 atoms, 54 k-points, bands at 89 k-points): 12 min on 32 vCPUs (AMD EPYC).", "Together these used 13 vCPU-hours."]}}